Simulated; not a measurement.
{"formula": "HfAt2O7", "space_group": "Cmcm", "property": "refractive index and optical absorption", "method": {"name": "r²SCAN by independent particles, moved to HSE06's gap, without excitons, local fields, phonons or spin–orbit coupling", "program": "dft", "known_error": "In our tests on 54 crystals with direct gaps over 1.2 eV, it missed the refractive index measured below the gap by 3% on average, while Abbe numbers were about a quarter too high, and absorption near the edge was often only half the measured."}, "notes": ["If p, d or f levels of At form a band edge, spin–orbit coupling mixes them, which can brighten a weak or forbidden transition, though not one that parity forbids, and can shrink the spread between polarisations.", "The onsets share the error of HSE06's gap. We have no test against measurement on compounds of Po or At, and in our tests on 56 of Tl, Pb or Bi, HSE06 without spin–orbit coupling missed the measured gap by 0.5 eV on average, and was usually too wide.", "Coordinates of k are in the reciprocal axes of the conventional cell.", "The remaining notes are on the crystal's structure and ground state.", "Nearly all the compounds of At from which the hull is built are copies of like elements' compounds, so a missing competing phase is likelier than usual.", "Spin–orbit coupling, left out unless a result names it, is strong in At. In our r²SCAN tests it raised four astatides' formation energies by 0.2 eV per At atom, lowered KAtF₄'s by as much, and narrowed the astatides' gaps by up to 0.9 eV.", "The gap in r²SCAN is typically 20 to 30% too narrow, by our tests.", "With spin–orbit coupling a gap in r²SCAN is usually too narrow, so it needn't be nearer the real one than the gap without."], "caution": "Some of these results are doubtful; see the notes after them.", "structure": {"cell": {"a": 10.647, "b": 7.989, "c": 7.452}, "sites": [["Hf", "4a", 0, 0, 0], ["At", "8g", 0.2408, 0.2619, 0.25], ["O", "4c", 0, 0.0954, 0.25], ["O", "8g", 0.1906, 0.5337, 0.25], ["O", "16h", 0.1397, 0.1787, 0.5543]], "relaxed_in": "r²SCAN", "starting_structure": "a guess, made by putting other elements into another crystal's structure, with its cell estimated from like compounds, by learned potentials and a fit to DFT's volumes"}, "values": {"refractive_index_at_long_wavelengths": 2.2, "electronic_permittivity": 4.83, "refractive_index_at_589_nm": 2.28, "refractive_index_at_589_nm_by_polarisation": {"along a": 2.08, "along b": 2.48, "along c": 2.28}, "birefringence_at_long_wavelengths": 0.334, "birefringence_at_589_nm": 0.395, "abbe_number": 19, "onset_of_direct_absorption_at_1_per_μm_eV": 4.24, "onset_above_band_gap_eV": 0.24, "onset_of_direct_absorption_at_10_per_μm_eV": 4.53, "direct_absorption_at_589_nm_per_μm": 0, "efficiency_of_an_ideal_solar_cell_0.5_μm_thick_by_direct_absorption_percent": 0.0}, "ground_state": {"method": "r²SCAN", "program": "dft", "energy_above_hull_meV_per_atom": 23, "magnetic_order": "none"}, "notes_on_the_results": {"notes": ["Every transition is moved up by 0.71 eV, which makes the least direct gap 4.01 eV, as in HSE06. That is also its band gap, to within 0.02 eV.", "The transition across r²SCAN's least direct gap, at a point near k = (0, 0, 0.25), is forbidden or nearly so: its Kane energy 2|p|²/m is under 0.01 eV. The first transition at that point whose mean Kane energy is 1 eV or more lies 0.53 eV higher.", "Some polarisation reaches 1 per μm at 4.20 eV, and at 4.35 eV all of them do, a spread of 0.15 eV. By axis, it is first reached at 4.21 eV along a, 4.20 eV along b and 4.35 eV along c.", "Up to 11 eV, the mean ε₂, smoothed by 0.1 eV, has a peak of 7.6 at 5.9 eV.", "Spin–orbit coupling, which is left out, narrows the least direct gap by 0.87 eV, and may move the onsets by as much. A solar cell's efficiency could be far from this one."]}, "run_times": {"this_property": ["HSE06 single point with band energies (20 atoms, 3×3×3 k-mesh, bands at 6 k-points): 25 s on 16 vCPUs (AMD EPYC).", "r²SCAN single point with independent-particle optics, 2 runs (20 atoms, 60 k-points): 21 s (1 k-point for the optics, 44 empty bands) and 6.6 min (76 empty bands, k·p interpolation between the k-points) on 4 vCPUs (AMD EPYC).", "Together these used 35 vCPU-minutes."]}}